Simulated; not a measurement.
{"formula": "BaPt2Si2", "space_group": "C2/c", "property": "surface energy and work function", "of": {"face": "(0 0 1)", "termination": "Si, with Pt at 0.83 Å beneath it as cut"}, "method": {"name": "r²SCAN on a slab", "program": "dft", "known_error": "In our r²SCAN tests, work functions were 0.2 eV too low on average and up to 0.7 (37 faces of 16 crystals), and five elements' mean surface energies within 21% of measurement; compounds' are untested."}, "notes": ["The surface stress is rough: in our test on one face of a metal, it went from 0.8 to 1.9 N/m with the mesh and the thickness.", "The cut breaks 10.7 Ba–Pt (3.46 to 3.70 Å), 10.7 Pt–Si (2.43 to 2.44 Å), 5.4 Ba–Si (3.68 Å), 2.7 Ba–Ba (4.22 Å) and 2.7 Pt–Pt (2.82 Å) bonds per nm², for the two new faces together.", "The slab is bare and stoichiometric. A learned potential (PET-OMat) chose its cut and starting positions, from which r²SCAN relaxed it. A reconstruction may have been missed, and no other thickness was tried.", "The values leave out spin–orbit coupling."], "values": {"surface_energy_J_per_m2": 1.21, "work_function_eV": 3.82, "tensile_surface_stress_averaged_over_directions_N_per_m": 0.5, "outer_atoms_move_out_from_slab_middle_A": {"Si": -0.21}}, "structure": {"cell": {"a": 10.798, "b": 6.907, "c": 7.775, "beta": 131.99}, "sites": [["Ba", "4e", 0, 0.1188, 0.25], ["Pt", "8f", 0.1212, 0.3998, 0.7097], ["Si", "8f", 0.1771, 0.3422, 0.0653]], "relaxed_in": "r²SCAN", "starting_structure": "a guess, made by putting other elements into another crystal's structure, and relaxing or resizing it with learned potentials", "slab": {"atoms": 30, "thickness_A": 17.3, "surface_cell": {"a": 6.41, "b": 6.41, "gamma": 114.8}}}, "ground_state": {"method": "r²SCAN", "program": "dft", "energy_above_hull_meV_per_atom": 0, "magnetic_order": "none"}, "run_times": {"this_property": ["The learned potential PET-OMat, first guess at the structure, which DFT may not use (10 atoms): 10 s on 4 vCPUs (AMD EPYC).", "The learned potential PET-OMat, screening and relaxations of candidate slabs, 3 runs (at most 112 atoms): from 75 s (1 face) to 2.3 min (15 faces) on 16 vCPUs, summing to 5.0 min.", "r²SCAN relaxation in a fixed cell, 3 runs (cell with vacuum): from 89 s (30 atoms, 36 k-points, 6 steps) to 1.7 min (30 atoms, 36 k-points, 5 steps) on 16 vCPUs (Intel Xeon), summing to 4.9 min.", "r²SCAN single point, 6 runs: from 26 s (10 atoms, 972 k-points) to 2.2 min (10 atoms, 945 k-points) on 16 vCPUs (Intel Xeon), summing to 7.9 min.", "Together these used 4.8 vCPU-hours.", "These runs were for 3 cuts of its faces together."]}}